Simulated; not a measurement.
{"formula": "Na2Ca3B5O8(SO4)2(OH)2Cl", "space_group": "C2/c", "property": "point defect", "of": {"defect": "Cl on O's site", "site": ["O", "8f", 0.22, 0.0338, 0.3891]}, "method": {"name": "r²SCAN supercell at one k-point, searched from several starting structures in PBEsol, corrected for its size, and set against HSE06's band edges", "program": "VASP 6.6.1, with our DFT code for the band edges and the permittivity, and pydefect 0.10.1 for the correction"}, "notes": ["The remaining notes are on the crystal's structure and ground state.", "The gap in r²SCAN is typically 20 to 30% too narrow, by our tests."], "caution": "Some of these results are doubtful; see the notes after them.", "values": {"host_band_gap_eV": 7.51, "stable_charges": [1, -1], "transition_levels": [{"charges": "+1/-1", "above_valence_band_eV": 4.64, "below_conduction_band_eV": 2.87}], "formation_energy_with_fermi_level_at_valence_band_top_eV": {"+1": -0.28, "0": 4.54, "-1": 9.0}, "formation_energy_with_fermi_level_in_mid_gap_eV": 3.48, "growth_for_these_energies": {"favours_the_defect": "most", "chemical_potentials_from_elements_at_0_K_eV": {"Cl": -1.52, "O": -1.81}, "in_equilibrium_with": ["H₂ gas at 1000 K and 1 bar", "solid NaCl from the Materials Project", "solid CaSO₄ from the Materials Project", "solid Ca₂B₈O₁₃(OH)₂ from the Materials Project", "solid CaB₃O₄(OH)₃ from the Materials Project", "solid Na₂Ca(SO₄)₂ from the Materials Project"]}, "opposite_growth": {"chemical_potentials_from_elements_at_0_K_eV": {"Cl": -1.34, "O": -1.1}, "in_equilibrium_with": ["O₂ gas at 1000 K and 1 bar", "solid NaCl from the Materials Project", "solid CaSO₄ from the Materials Project", "solid CaB₃O₅(OH) from the Materials Project", "solid CaB₃O₄(OH)₃ from the Materials Project", "solid Na₂Ca(SO₄)₂ from the Materials Project"], "adds_to_formation_energy_eV": 0.52}, "capture_of_a_carrier": {"charge_before": -1, "captures": "hole", "zero_phonon_line_eV": 4.46, "relaxation_energy_eV": 2.21, "mean_phonon_energy_meV": 49, "huang_rhys_factor": null, "classical_barrier_to_nonradiative_capture_eV": 0.57, "emission_peak_if_radiative_eV": 2.24, "emission_width_at_300_K_eV": 0.9}}, "structure": {"cell": {"a": 10.088, "b": 7.825, "c": 18.704, "beta": 92.82}, "sites": [["Na", "8f", 0.157, 0.2775, 0.0764], ["Ca", "4e", 0, 0.3928, 0.25], ["Ca", "8f", 0.0879, 0.2595, 0.5975], ["H", "8f", 0.1523, 0.0551, 0.423], ["B", "4e", 0, 0.8067, 0.25], ["B", "8f", 0.1658, 0.0137, 0.8175], ["B", "8f", 0.2397, 0.2694, 0.7496], ["S", "8f", 0.1376, 0.477, 0.4223], ["Cl", "4a", 0, 0, 0], ["O", "8f", 0.0128, 0.4548, 0.3759], ["O", "8f", 0.0397, 0.1017, 0.8151], ["O", "8f", 0.1105, 0.3114, 0.7297], ["O", "8f", 0.1352, 0.345, 0.9499], ["O", "8f", 0.1383, 0.3542, 0.4809], ["O", "8f", 0.154, 0.1425, 0.2725], ["O", "8f", 0.22, 0.0338, 0.3891], ["O", "8f", 0.2291, 0.3709, 0.2096], ["O", "8f", 0.2471, 0.0446, 0.6223]], "relaxed_in": "r²SCAN", "starting_structure": "a calculated one from the Materials Project"}, "ground_state": {"method": "r²SCAN", "program": "our DFT code", "energy_above_hull_meV_per_atom": 0, "magnetic_order": "none"}, "notes_on_the_results": {"notes": ["Charges from +1 to −1 were calculated, in a supercell of 198 atoms whose images lie 10.1 Å apart. There, at one mean-value k-point, away from Γ, VASP relaxed 13 defect structures with PBEsol, and then, with r²SCAN, the best at each charge that the defect held. A relaxation stops, often at its first step in the second functional, once it is predicted to gain under 4 meV more in the first or 8 meV in the second, and that gain is counted. One that runs out of steps may have up to 50 meV left. The size correction (after Kumagai and Oba) uses a static permittivity of 6.8 to 7.9 by axis. Of three sites it is on the one that is lowest at a charge of +1, by 0.31 and 0.42 eV in PBEsol. Its other charges were started only there, and on another site its levels may differ. Of the nine sites that O has, only three were calculated.", "Aligned by the mean electrostatic potential, HSE06's valence-band top lies 0.85 eV below r²SCAN's, and its conduction-band bottom 0.30 eV above r²SCAN's, whose gap is 6.36 eV with the supercell's settings. Unless it is said below, a deep level stays put while those edges move, so its depth changes by that edge's shift.", "The level (+1/−1) takes more than one electron at once (negative U), and there the charge 0 lies 0.18 eV higher.", "At a charge of +1, it has 1 H at 1.61 Å and 1 B at 2.10 Å, where O had 1 H at 0.97 Å and 1 B at 1.47 Å, and lies 0.4 Å off the site, and one H atom has moved 0.9 Å away from the defect's site. At a charge of −1, it has 1 B at 1.96 Å, 1 Na at 2.73 Å and 1 Ca at 2.83 Å, where O had 1 H at 0.97 Å, 1 B at 1.47 Å, 1 Na at 2.43 Å and 1 Ca at 2.53 Å (of which 1 H is now 2.87 Å away), and one H atom has moved 2.3 Å away from the defect's site.", "At a charge of −1 the defect can capture a hole from the valence-band top, which frees 4.46 eV. The atoms then move, by 9.2 amu^½ Å in mass-weighted distance, and give 2.21 eV to phonons, so the emission peaks at 2.24 eV. Of that relaxation, 0.33 eV is the correction for the cell's size, mostly for the ions' polarisation beyond it. The motion and its forces are only those within the cell. By the forces that set off that motion, the phonons' mean energy is 49 meV, and so the Huang–Rhys factor is 45. That makes the band 0.78 eV wide at half its height in the cold, and 0.90 eV at 300 K. The two states' parabolas cross 0.57 eV up, which is the classical barrier to capture without light. Any error in HSE06's gap passes into these energies. This capture is at the level (0/−1), 4.46 eV above the valence-band top and 3.05 eV below the conduction-band bottom. That isn't among the levels above, since the state at a charge of 0 misses being stable by 0.18 eV where it comes nearest. In that state, with one unpaired electron and 72% of the atoms' spin on one H, it has 1 B at 1.91 Å, 1 Na at 2.72 Å and 1 Ca at 2.78 Å, where O had 1 H at 0.97 Å, 1 B at 1.47 Å, 1 Na at 2.43 Å and 1 Ca at 2.53 Å (of which 1 H is now 2.86 Å away), and lies 0.3 Å off the site, and one H atom has moved 2.5 Å away from the defect's site. Stiff modes rule the phonons' mean energy, and far softer ones the atoms' motion, so that Huang–Rhys factor can't be trusted. The hole is taken from its band's edge, though by this method it first traps itself in this crystal, by 1.17 eV, which would lower the zero-phonon line by as much. In our tests in GaN, this method's emission peaks were 0.15 to 0.9 eV too low.", "Cl₂, H₂ and O₂ are taken as no richer than at 1000 K and 1 bar, and all else is at 0 K. With the Fermi level less than 0.28 eV above the valence-band top its energy is below zero, so it would form until it had pushed the Fermi level back.", "Only the nearest neighbours are listed, so longer bonds may be left out. HSE06 often makes so wide a gap too narrow, by a few tenths of an eV or, in the widest, by over 2 eV, so levels may lie further from one edge or both than is given, and one just inside the true gap may be missed. The edges' error also passes into the formation energies of charged states, and of those with a shallow or localised carrier."], "on_the_method": {"known_error": "This sort of defect wasn't checked systematically, but donors' levels deeper than 0.1 eV were 0.4 eV from measured ones on average, and anion vacancies' 0.6 eV; formation energies were 0.5 eV off for Schottky and Frenkel pairs, nearly all in halides, and a like calculation of neutral oxygen vacancies was 0.8 eV off."}}, "run_times": {"this_property": ["Our DFT code, r²SCAN single point (66 atoms, 16 k-points): 10 s on 16 vCPUs (AMD EPYC).", "Our DFT code, HSE06 single point with band energies (66 atoms, 9 k-points, bands at 1 k-point): 3.3 min on 16 vCPUs (AMD EPYC).", "Our DFT code, r²SCAN single point with band energies (66 atoms, 30 k-points, bands at 4 k-points): 13 s on 16 vCPUs (AMD EPYC).", "Our DFT code, r²SCAN DFPT Γ-point phonons, permittivity and Born charges with their ground state (66 atoms, 16 k-points, further k-points of its own for the field's response): 4.1 min on 16 vCPUs (AMD EPYC).", "pydefect, finite-size charge corrections, 13 runs: 2 to 5 s each on 4 vCPUs, summing to 39 s.", "Its runs, timed or not, include those on the perfect crystal, and any on an element, but not those behind its hull of competing phases."]}}